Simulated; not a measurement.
{"material": "amorphous Ta₇₆Ba₁₅Ge₉ oxide", "family": "optical oxide films and glasses", "design": {"base": "Ta", "second": "Ge", "second_percent": 9, "third": "Ba", "third_percent": 15, "fourth": null, "fourth_percent": 0}, "nominal_atomic_percent": {"Ba": 4.64, "Ge": 2.79, "O": 69.04, "Ta": 23.53}, "method": "One cell of this glass, which learned potentials quenched from the melt and DFT then relaxed. One cell's values scatter about the glass's. Springs kept the hot anions from pairing. So fast a quench leaves more disorder than a real glass has, and the composition may really crystallise or unmix. VASP then calculated the cells in r²SCAN+rVV10 at one k-point, without spin. A cell counts as relaxed if no force is over 0.15 eV/Å. A learned potential proposes how the ions follow a strain or a field, and directions in which it slides are pinned. That can leave one cell's modulus a fifth too high. The moduli are Voigt's averages, an upper bound. Neighbours are counted within 1.32 times the cation's usual distance to its three nearest anions, and their means are over the cations. The mean bond length averages each kind of bond's median. The formation energy is from the elements' crystals and molecules, whose runs had their own cutoff and k-meshes, with no correction. The electrons' responses are plain r²SCAN's. The spectrum is of independent electrons on a finer mesh, with the empty bands raised by HSE06's shift. Tauc's line is fitted where α is 30,000 to 200,000 per cm, and no gap is given where it ends well below the cells' lowest transitions. The index is at 633 nm, from ε∞ in a finite field, with that spectrum's dispersion.", "check_against_measurements": {"summary": "Against measurements on dense films and bulk glasses of oxides and oxynitrides, this method's mean error, and its root-mean-square error in a change, were: density 1% low and 5% (45 cases); Young's modulus 18% low and 21% (29 cases); index 1% high and 3% (34 cases); dielectric constant κ 3% low and 37% (76 cases); Tauc gap 13% low and 23% (31 cases, and 1 with no value). Over amorphous materials of all sorts, they were 1% high and 2% for 50 bond lengths, and 1% high and 13% for 53 coordination numbers. No formation energy or thermal conductivity was compared.", "properties": {"density": {"bar": "met", "least_change_taken_as_resolved": "12%"}, "Young's modulus": {"bar": "missed, with an error in a change of 21% (23% among films), against a bar of 11% and 64% for predicting no change", "least_change_taken_as_resolved": "26%"}, "refractive index": {"bar": "missed, with an error in a change of 4.1% among films, against a bar of 3.5% and 19% for predicting no change", "least_change_taken_as_resolved": "7%"}, "dielectric constant κ": {"bar": "missed, with an error in a change of 37% (45% among films), against a bar of 15% and 90% for predicting no change", "least_change_taken_as_resolved": "57%"}, "Tauc gap": {"bar": "missed, with an error in a change of 23%, against a bar of 9% and 39% for predicting no change", "least_change_taken_as_resolved": "26%"}, "mean bond length": {"bar": "missed, with an error in a change of 2.7% among films, against a bar of 2% and 22% for predicting no change", "least_change_taken_as_resolved": "4%"}, "mean coordination number": {"bar": "missed, with an error in a change of 13% (15% among films), against a bar of 10% and 69% for predicting no change", "least_change_taken_as_resolved": "17%"}}}, "atoms_in_the_cell": {"Ba": 4, "Ge": 3, "O": 70, "Ta": 24}, "density_g_per_cm3": 7.301, "youngs_modulus_gpa": 96.127, "mean_coordination": 6.129, "mean_bond_length_angstrom": 2.122, "formation_energy_ev_per_atom": -2.991, "static_dielectric_constant": 16.723, "refractive_index": 2.049, "tauc_gap_ev": 4.83, "bulk_modulus_gpa": 67.562, "shear_modulus_gpa": 38.059, "electronic_dielectric_constant": 4.041, "hse06_gap_between_levels_at_gamma_ev": 4.695, "failures": [], "structure_from_the_learned_potential": {"cubic_cell_side_angstrom": 11.292, "positions_angstrom": {"Ba": [[8.788, 0.327, 7.916], [5.223, 7.266, 11.006], [0.403, 0.78, 3.8], [10.4, 4.988, 3.434]], "Ge": [[1.308, 10.772, 7.082], [9.721, 0.439, 0.591], [7.461, 3.052, 5.793]], "O": [[10.902, 7.688, 6.458], [2.827, 8.678, 0.209], [5.594, 2.998, 2.958], [9.673, 1.505, 2.097], [9.327, 7.504, 2.289], [6.154, 9.825, 6.657], [8.506, 0.707, 10.542], [8.526, 8.8, 7.253], [8.705, 3.622, 6.884], [4.682, 10.215, 2.281], [10.355, 9.461, 3.922], [10.465, 2.181, 8.485], [6.885, 8.248, 1.615], [5.86, 6.942, 4.052], [6.597, 0.628, 3.391], [3.538, 2.398, 4.336], [2.096, 5.593, 10.511], [7.02, 6.205, 7.31], [7.7, 5.514, 3.191], [3.819, 5.326, 3.804], [8.496, 10.618, 5.44], [10.982, 10.357, 6.572], [0.247, 7.577, 9.231], [2.882, 0.507, 2.585], [1.087, 2.821, 2.18], [1.463, 2.758, 7.733], [9.251, 6.068, 8.498], [3.021, 7.797, 9.145], [3.905, 3.83, 9.211], [5.877, 2.651, 10.557], [8.819, 3.794, 9.848], [7.502, 2.972, 1.173], [1.836, 5.459, 2.128], [0.116, 4.585, 8.916], [7.813, 0.103, 1.425], [8.303, 2.884, 4.145], [6.595, 5.4, 9.957], [2.383, 9.414, 6.968], [10.972, 1.396, 10.978], [6.431, 3.393, 7.956], [3.534, 1.227, 9.661], [1.765, 6.086, 7.748], [0.953, 3.135, 5.267], [6.196, 0.71, 9.09], [6.571, 8.384, 9.222], [4.176, 1.828, 7.088], [10.15, 1.708, 5.815], [6.021, 10.301, 0.011], [3.54, 3.438, 0.843], [2.498, 7.111, 5.389], [5.582, 5.16, 1.624], [4.713, 0.01, 4.751], [0.425, 7.739, 0.678], [3.134, 4.271, 6.804], [1.224, 9.762, 2.544], [1.905, 0.722, 6.046], [8.63, 7.63, 4.888], [10.243, 10.149, 1.084], [6.894, 9.444, 3.809], [11.021, 4.288, 0.42], [4.786, 7.626, 7.034], [6.224, 4.184, 5.272], [5.329, 1.29, 1.242], [0.576, 7.261, 3.368], [6.924, 1.385, 6.061], [10.795, 4.998, 6.335], [2.068, 11.163, 0.27], [1.534, 2.98, 10.341], [3.264, 8.121, 2.681], [1.122, 11.211, 8.775]], "Ta": [[10.546, 3.294, 10.134], [7.61, 7.39, 3.355], [9.748, 9.075, 5.698], [4.486, 1.139, 3.269], [1.797, 1.006, 10.153], [7.868, 1.909, 2.603], [10.907, 6.333, 7.752], [1.634, 3.999, 0.976], [10.866, 8.584, 2.192], [2.206, 4.352, 8.581], [2.806, 9.925, 1.658], [10.818, 3.057, 6.78], [2.985, 7.662, 7.195], [6.603, 10.911, 5.259], [6.586, 0.759, 10.944], [6.742, 8.087, 7.5], [7.607, 4.89, 8.586], [5.017, 2.306, 8.646], [5.386, 3.378, 0.995], [1.612, 7.419, 10.477], [2.661, 2.63, 6.0], [5.664, 5.074, 3.671], [6.504, 10.038, 1.985], [2.442, 6.753, 3.537]]}}, "structure_relaxed_by_dft": {"cubic_cell_side_angstrom": 11.232, "positions_angstrom": {"Ba": [[8.796, 0.262, 7.891], [5.175, 7.221, 10.972], [0.389, 0.837, 3.733], [10.288, 4.916, 3.506]], "Ge": [[1.321, 10.726, 6.99], [9.649, 0.471, 0.642], [7.312, 3.029, 5.94]], "O": [[10.856, 7.643, 6.41], [2.824, 8.583, 0.257], [5.633, 2.978, 2.912], [9.597, 1.569, 2.126], [9.252, 7.414, 2.296], [6.077, 9.711, 6.655], [8.499, 0.734, 10.478], [8.488, 8.723, 7.249], [8.676, 3.598, 6.925], [4.665, 10.266, 2.267], [10.274, 9.384, 3.885], [10.464, 2.135, 8.495], [6.828, 8.192, 1.623], [5.766, 6.888, 4.065], [6.552, 0.6, 3.382], [3.525, 2.421, 4.245], [2.142, 5.537, 10.343], [6.979, 6.098, 7.291], [7.596, 5.439, 3.213], [3.718, 5.238, 3.806], [8.417, 10.527, 5.421], [10.933, 10.296, 6.504], [0.224, 7.54, 9.184], [2.817, 0.546, 2.513], [1.121, 3.131, 2.335], [1.49, 2.718, 7.684], [9.179, 6.026, 8.509], [2.966, 7.85, 9.087], [3.934, 3.782, 9.114], [5.885, 2.592, 10.431], [8.781, 3.756, 9.845], [7.489, 3.032, 1.162], [2.146, 5.702, 1.78], [0.118, 4.536, 8.829], [7.786, 0.142, 1.419], [8.184, 2.858, 4.228], [6.477, 5.227, 9.968], [2.437, 9.405, 6.856], [10.959, 1.409, 11.006], [6.429, 3.32, 7.82], [3.522, 1.19, 9.568], [1.744, 6.072, 7.697], [0.914, 3.158, 5.24], [6.172, 0.635, 8.997], [6.561, 8.282, 9.205], [4.149, 1.826, 6.981], [10.105, 1.675, 5.834], [5.996, 10.213, 0.021], [3.567, 3.348, 0.82], [2.473, 7.079, 5.334], [5.498, 5.172, 1.629], [4.642, 0.019, 4.718], [0.381, 7.736, 0.626], [3.119, 4.289, 6.729], [1.188, 9.709, 2.533], [1.895, 0.747, 5.948], [8.551, 7.555, 4.89], [10.148, 10.096, 1.098], [6.811, 9.364, 3.808], [11.043, 4.345, 0.389], [4.758, 7.478, 7.03], [6.096, 4.125, 5.288], [5.37, 1.309, 1.202], [0.585, 7.143, 3.281], [6.86, 1.317, 6.095], [10.708, 4.981, 6.296], [2.054, 11.056, 0.218], [1.561, 2.971, 10.284], [3.316, 8.2, 2.767], [1.117, 11.12, 8.695]], "Ta": [[10.523, 3.272, 10.121], [7.524, 7.326, 3.352], [9.68, 9.012, 5.662], [4.458, 1.125, 3.201], [1.767, 0.992, 10.073], [7.761, 1.964, 2.645], [10.833, 6.304, 7.731], [1.725, 4.077, 0.944], [10.781, 8.515, 2.164], [2.227, 4.332, 8.521], [2.787, 9.88, 1.667], [10.76, 3.05, 6.779], [2.953, 7.621, 7.128], [6.509, 10.817, 5.261], [6.575, 0.731, 10.857], [6.71, 7.99, 7.477], [7.571, 4.817, 8.596], [4.978, 2.211, 8.57], [5.435, 3.411, 0.922], [1.616, 7.372, 10.413], [2.647, 2.65, 5.912], [5.577, 5.019, 3.686], [6.487, 10.001, 1.98], [2.467, 6.752, 3.468]]}}, "run_times": ["melt and quench on the learned potential PET-MAD-S 1.6 (with VASP's single points, to correct its pressure), 5 runs (100 to 103 atoms): 4,989 to 7,656 s each on 4 vCPUs (Intel Xeon).", "r²SCAN+rVV10 relaxation in VASP, 6 runs (100 to 103 atoms): 1,095 to 6,053 s each on 16 vCPUs (AMD EPYC, Intel Xeon).", "r²SCAN response to a field in VASP, 4 runs (100 to 103 atoms): 1,426 to 3,027 s each on 16 vCPUs (AMD EPYC, Intel Xeon).", "r²SCAN+rVV10 force constants in VASP, 4 runs (100 to 103 atoms): 1,300 to 1,913 s each on 16 vCPUs (AMD EPYC).", "r²SCAN+rVV10 elastic constants in VASP, 6 runs (100 to 103 atoms): 1,489 to 3,212 s each on 16 vCPUs (AMD EPYC).", "HSE06 levels in VASP, 4 runs (100 to 103 atoms): 295 to 582 s each on 16 vCPUs (AMD EPYC, Intel Xeon).", "r²SCAN optical spectrum in VASP, 4 runs (100 to 103 atoms): 852 to 1,301 s each on 16 vCPUs (AMD EPYC, Intel Xeon).", "melt and quench on the learned potential PET-MAD-S 1.6 (101 atoms): 4,493 s on 4 vCPUs (Intel Xeon)."]}